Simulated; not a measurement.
{"formula": "CaMgB14", "space_group": "Imma", "property": "point defect", "of": {"defect": "Mg vacancy"}, "method": {"name": "r²SCAN supercell at one k-point, searched from several starting structures in PBEsol, corrected for its size, and set against HSE06's band edges", "program": "VASP 6.6.1, with our DFT code for the band edges and the permittivity, and pydefect 0.10.1 for the correction"}, "notes": ["Charges from +2 to −2 were calculated, in a supercell of 128 atoms whose images lie 10.2 Å apart. There, at one mean-value k-point, away from Γ, VASP relaxed 13 defect structures with PBEsol, and then, with r²SCAN, the best at each charge that the defect held. A relaxation stops, often at its first step in the second functional, once it is predicted to gain under 4 meV more in the first or 8 meV in the second, and that gain is counted. One that runs out of steps may have up to 50 meV left. The size correction (after Kumagai and Oba) uses a static permittivity of 11.5 to 12.6 by axis.", "The remaining notes are on the crystal's structure and ground state.", "The gap in r²SCAN is typically 20 to 30% too narrow, by our tests."], "caution": "Some of these results are doubtful; see the notes after them.", "structure": {"cell": {"a": 5.929, "b": 10.632, "c": 8.256}, "sites": [["Ca", "4e", 0, 0.25, 0.6395], ["Mg", "4c", 0.25, 0.25, 0.25], ["B", "8h", 0, 0.0829, 0.1716], ["B", "8h", 0, 0.1374, 0.3763], ["B", "8h", 0, 0.1654, 0.973], ["B", "16j", 0.158, 0.0599, 0.8392], ["B", "16j", 0.2482, 0.0772, 0.0455]], "relaxed_in": "r²SCAN", "starting_structure": "a calculated one from the Alexandria database"}, "values": {"host_band_gap_eV": 1.77, "stable_charges": [2, 1, 0, -1, -2], "transition_levels": [{"charges": "+2/+1", "above_valence_band_eV": 0.24, "below_conduction_band_eV": 1.54}, {"charges": "+1/0", "above_valence_band_eV": 0.73, "below_conduction_band_eV": 1.04}, {"charges": "0/-1", "above_valence_band_eV": 0.81, "below_conduction_band_eV": 0.96}, {"charges": "-1/-2", "above_valence_band_eV": 1.33, "below_conduction_band_eV": 0.44}], "formation_energy_with_fermi_level_at_valence_band_top_eV": {"+2": 0.64, "+1": 0.88, "0": 1.61, "-1": 2.42, "-2": 3.75}, "formation_energy_with_fermi_level_in_mid_gap_eV": 1.53, "growth_for_these_energies": {"favours_the_defect": "most", "chemical_potentials_from_elements_at_0_K_eV": {"Mg": -1.19}, "in_equilibrium_with": ["the phases into which the crystal would decompose, in its place", "solid Mg₂B₂₅ (structure by analogy)", "solid MgB₇ from the Materials Project"]}, "unpaired_electrons": {"+2": 0, "+1": 1, "0": 0, "-1": 1, "-2": 0}, "capture_of_a_carrier": {"charge_before": 0, "captures": "electron", "zero_phonon_line_eV": 0.96, "relaxation_energy_eV": 0.38, "mean_phonon_energy_meV": 66, "huang_rhys_factor": 5.8, "classical_barrier_to_nonradiative_capture_eV": 0.22, "emission_peak_if_radiative_eV": 0.58, "emission_width_at_300_K_eV": 0.41}}, "ground_state": {"method": "r²SCAN", "program": "our DFT code", "energy_above_hull_meV_per_atom": 22, "magnetic_order": "none"}, "notes_on_the_results": {"notes": ["Aligned by the mean electrostatic potential, HSE06's valence-band top lies 0.38 eV below r²SCAN's, and its conduction-band bottom 0.10 eV above r²SCAN's, whose gap is 1.29 eV with the supercell's settings. Unless it is said below, a deep level stays put while those edges move, so its depth changes by that edge's shift.", "At a charge of 0, its 12 nearest B (at first 2.17 to 2.50 Å away) move by up to 0.2 Å outwards and 0.1 Å inwards. At a charge of −1, with one unpaired electron and 54% of the atoms' spin on two B, its 12 nearest B (at first 2.17 to 2.50 Å away) move about 0.05 Å inwards. At a charge of +1, with one unpaired electron and 54% of the atoms' spin on two B, its 12 nearest B (at first 2.17 to 2.50 Å away) move about 0.05 Å outwards. At a charge of +2, its 12 nearest B (at first 2.17 to 2.50 Å away) move about 0.05 Å outwards. At a charge of −2, its 12 nearest B (at first 2.17 to 2.50 Å away) move about 0.1 Å inwards.", "These energies put the crystal 22 meV per atom above its competing phases of other formulas, which is within the functional's error, so it is taken as level with them, which narrows the chemical potentials' range or fixes them.", "At a charge of 0 the defect can capture an electron from the conduction-band bottom, which frees 0.96 eV. The atoms then move, by 1.0 amu^½ Å in mass-weighted distance, and give 0.38 eV to phonons, so the emission peaks at 0.58 eV. Of that relaxation, 0.04 eV is the correction for the cell's size, mostly for the ions' polarisation beyond it. The motion and its forces are only those within the cell. By the forces that set off that motion, the phonons' mean energy is 66 meV, and so the Huang–Rhys factor is 5.8. That makes the band 0.38 eV wide at half its height in the cold, and 0.41 eV at 300 K. The two states' parabolas cross 0.22 eV up, which is the classical barrier to capture without light. Any error in HSE06's gap passes into these energies. Stiff modes rule the phonons' mean energy, so the Huang–Rhys factor is a lower bound. In our tests in GaN, this method's emission peaks were 0.15 to 0.9 eV too low.", "That near the valence-band top, and at so high a charge, (+2/+1) may not lie in the gap at all, given the error of the correction for the cell's size.", "The level (+2/+1) lies inside r²SCAN's own valence band, and would leave the gap if it moved with that edge to HSE06's. The charge 0 is stable by only 0.04 eV, which is within this method's error, so it may not be stable at all."], "on_the_method": {"known_error": "This sort of defect wasn't checked systematically, but donors' levels deeper than 0.1 eV were 0.4 eV from measured ones on average, and anion vacancies' 0.6 eV; formation energies were 0.5 eV off for Schottky and Frenkel pairs, nearly all in halides, and a like calculation of neutral oxygen vacancies was 0.8 eV off."}}, "run_times": {"this_property": ["Our DFT code, r²SCAN single point (32 atoms, 45 k-points): 6 s on 4 vCPUs (AMD EPYC).", "Our DFT code, HSE06 single point with band energies (32 atoms, 75 k-points, bands at 5 k-points): 2.4 min on 16 vCPUs (AMD EPYC).", "Our DFT code, r²SCAN single point with band energies (32 atoms, 75 k-points, bands at 4 k-points): 9 s on 4 vCPUs (AMD EPYC).", "Our DFT code, r²SCAN DFPT Γ-point phonons, permittivity and Born charges with their ground state (32 atoms, 72 k-points, further k-points of its own for the field's response): 73 s on 16 vCPUs (AMD EPYC).", "pydefect, finite-size charge corrections, 16 runs: 2 to 4 s each on 4 vCPUs (AMD EPYC), summing to 48 s.", "Its runs, timed or not, include those on the perfect crystal, and any on an element, but not those behind its hull of competing phases."]}}